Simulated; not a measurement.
{"formula": "Ag8InGa2", "space_group": "C2/m", "property": "orbital make-up of the electronic states", "method": {"name": "r²SCAN, with Löwdin's projections of the states", "program": "our DFT code", "known_error": "In our tests on 61 crystals, our DFT code and VASP agreed within 0.05 eV on a centre and 1 point on a share nine times in ten, but another choice of orbitals often changes a share by 10 to 60% of itself, and typically moves a centre by 0.1 eV, or by 0.3 for an early metal's d and 0.7 for a metal's p."}, "notes": ["Our DFT code projects the states on free atoms' orbitals, made orthogonal by Löwdin's method, and our own script averages over energy, so counts and shares are approximate.", "A shell's centre is the mean energy of the middle 80% of its filled states, over all its element's atoms, and its marks are the means around their 10% and 90% points. Its count includes its share of the bonds, so a formally empty shell has one too.", "Energies are from the Fermi level, and states are counted down to −12 eV, or −17 for In 5s, In 5p, Ga 4s and Ga 4p. A shell may have gaps between its marks, so its centre is a mean and needn't be a level. Weight in a distant band can pull a mark far out, and the centre too.", "Densities of states are of both spins, and are converged to about 5%, except beside narrow peaks and in dips. Those at the Fermi level are averaged over about 0.1 eV, so beside a steep edge they take in its tail.", "The rest of the states lies in shells that aren't named, such as most elements' outer s, or in no orbital, as between the atoms. Most metals' empty p shells aren't projected on, so their neighbours' counts and shares take in part of that weight.", "These states are calculated without spin–orbit coupling, which would split In 5p."], "values": {"filled_shells": {"Ag 4d": {"electrons_per_atom": 9.8, "centre_eV": -5.17, "lower_mark_eV": -6.4, "upper_mark_eV": -3.9}, "In 5s": {"electrons_per_atom": 1.4, "centre_eV": -6.04, "lower_mark_eV": -8.3, "upper_mark_eV": -1.2}, "In 5p": {"electrons_per_atom": 2.6, "centre_eV": -3.4, "lower_mark_eV": -6.5, "upper_mark_eV": -0.5}, "Ga 4s": {"electrons_per_atom": 1.4, "centre_eV": -6.35, "lower_mark_eV": -9.3, "upper_mark_eV": -1.3}, "Ga 4p": {"electrons_per_atom": 2.5, "centre_eV": -3.49, "lower_mark_eV": -7.1, "upper_mark_eV": -0.5}}, "states_at_the_fermi_level_per_eV_per_atom": 0.27, "mean_states_per_eV_per_atom_in_ranges_from_the_fermi_level": {"−1.5 to 0 eV": 0.28, "−0.3 to 0 eV": 0.27, "0 to 0.3 eV": 0.28, "0 to 1.5 eV": 0.27}, "shares_at_the_fermi_level_percent": {"Ga 4p": 32, "In 5p": 18, "Ag 4d": 13, "Ga 4s": 6, "In 5s": 3, "the rest": 27}, "states_at_the_fermi_level_per_eV_per_atom_of_its_element": {"Ag 4d": 0.05, "In 5s": 0.099, "In 5p": 0.53, "Ga 4s": 0.092, "Ga 4p": 0.48}}, "structure": {"cell": {"a": 14.869, "b": 4.133, "c": 6.468, "beta": 105.25}, "sites": [["Ag", "4i", 0.0943, 0, 0.461], ["Ag", "4i", 0.183, 0, 0.9195], ["Ag", "4i", 0.3569, 0, 0.7961], ["Ag", "4i", 0.4518, 0, 0.2721], ["In", "2a", 0, 0, 0], ["Ga", "4i", 0.2761, 0, 0.3555]], "relaxed_in": "r²SCAN", "starting_structure": "a calculated one from the Alexandria database"}, "ground_state": {"method": "r²SCAN", "program": "our DFT code", "energy_above_hull_meV_per_atom": 21, "magnetic_order": "none"}, "notes_on_the_results": {"notes": ["Within 1.5 eV of the Fermi level the density of states, per eV and atom and averaged over about 0.1 eV, is highest (0.30) at −1.15 eV. Within 1.5 eV of the Fermi level it is lowest (0.24) at +0.55 eV."]}, "run_times": {"this_property": ["Our DFT code, r²SCAN single point with density of states (11 atoms, 486 k-points, 3,179-point k-mesh for the density of states): 83 s on 16 vCPUs (AMD EPYC)."]}}